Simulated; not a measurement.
{"formula": "TiPdSn", "space_group": "F-43m", "property": "lattice thermal conductivity", "of": {"temperature_K": 600}, "method": {"name": "the phonons' Boltzmann equation with three-phonon, four-phonon and isotope scattering, and wave-like tunnelling between branches, on forces from r²SCAN", "program": "The DFT code, phono3py 4.13 and FourPhonon 1.3, with our own scripts for the force constants", "known_error": "In our test of r²SCAN near 300 K on 44 crystals that are bonded in three dimensions, it lay typically 13% above single crystals' measured values and 50% above polycrystals', and one in ten was off by a factor of 2."}, "notes": ["The crystal is taken as perfectly ordered, and any mixing of its elements on one kind of site, as in a solid solution, would usually lower the conductivity, and greatly if their masses differ widely.", "The conductivity is a mean over directions, for the perfect lattice as it is at 0 K, whether or not that survives to this temperature.", "The force constants were fitted to the forces in 78 randomly displaced supercells, with Born charges found by perturbation theory with r²SCAN.", "The strongest bonds set the cubic forces' share, which says little of a loosely held atom.", "The carriers' medians are weighted by the heat that each mode carries, and that of the free path needn't be the product of the other two. These medians follow whichever modes still carry the heat, so more scattering can raise them.", "Branches are counted from the lowest at each wavevector.", "The phonons' mesh has 4,913 wavevectors, and a listed mode's share of the heat is that of all its equivalent wavevectors together. The modes nearest Γ also stand for the longer waves that the mesh misses, so their shares, and those of the lowest frequencies, depend on the mesh.", "Tunnelling between branches is in the conductivity, and is left out of the shares of the heat and of the medians.", "The grains' walls are taken to scatter every phonon.", "Wavevectors q are in the reciprocal axes of the conventional cell.", "The values leave out spin–orbit coupling.", "The remaining notes are on the crystal's structure and ground state.", "In an intermetallic compound, boride, carbide or silicide of a transition metal, the gap in r²SCAN can be too wide as well as too narrow."], "structure": {"cell": {"a": 6.17}, "sites": [["Ti", "4a", 0, 0, 0], ["Pd", "4c", 0.25, 0.25, 0.25], ["Sn", "4b", 0.5, 0.5, 0.5]], "relaxed_in": "r²SCAN", "starting_structure": "a calculated one from the Materials Project"}, "values": {"conductivity_W_per_m_K": 6.9, "isotopically_pure_conductivity_W_per_m_K": 7.0, "conductivity_in_100_nm_grains_W_per_m_K": 4.3, "frequency_below_which_heat_is_carried_in_100_nm_grains_cm-1": {"50%": 71, "90%": 132}, "percent_of_heat_by_the_lowest_three_branches_in_100_nm_grains": 91, "lattice_thermal_diffusivity_mm2_per_s": 3.3, "isochoric_heat_capacity_MJ_per_m3_K": 2.08, "heat_carriers": {"median_free_path_nm": 43, "median_speed_km_per_s": 2.5, "median_lifetime_ps": 14, "percent_of_heat_capacity_that_carries_half_the_heat": 1.4}, "frequency_below_which_heat_is_carried_cm-1": {"50%": 59, "90%": 117}, "percent_of_heat_by_frequency_cm-1": {"0 to 20": 11, "20 to 40": 17, "40 to 60": 22, "60 to 80": 22, "80 to 100": 11, "100 to 120": 8, "120 to 140": 3, "140 to 160": 0, "160 to 180": 2, "over 180": 4}, "percent_of_heat_by_branch": {"1": 28, "2": 27, "3": 39, "4": 2, "5": 1, "6": 2, "7 to 9": 1}, "modes_that_carry_the_most_heat": [{"branch": 3, "at": "q = (3/17, 1/17, 1/17)", "equivalent_wavevectors": 24, "frequency_cm-1": 53, "speed_km_per_s": 4.8, "lifetime_ps": 29, "percent_of_heat": 4.4}, {"branch": 3, "at": "q = (1/17, 1/17, 1/17)", "equivalent_wavevectors": 8, "frequency_cm-1": 29, "speed_km_per_s": 5.2, "lifetime_ps": 51, "percent_of_heat": 4.2}, {"branch": 3, "at": "q = (2/17, 2/17, 0)", "equivalent_wavevectors": 12, "frequency_cm-1": 46, "speed_km_per_s": 4.9, "lifetime_ps": 36, "percent_of_heat": 3.1}, {"branch": 2, "at": "q = (2/17, 0, 0)", "equivalent_wavevectors": 6, "frequency_cm-1": 18, "speed_km_per_s": 2.8, "lifetime_ps": 180, "percent_of_heat": 3.0}, {"branch": 1, "at": "q = (2/17, 0, 0)", "equivalent_wavevectors": 6, "frequency_cm-1": 18, "speed_km_per_s": 2.8, "lifetime_ps": 180, "percent_of_heat": 3.0}, {"branch": 2, "at": "q = (1/17, 1/17, 1/17)", "equivalent_wavevectors": 8, "frequency_cm-1": 14, "speed_km_per_s": 2.5, "lifetime_ps": 140, "percent_of_heat": 2.6}, {"branch": 1, "at": "q = (1/17, 1/17, 1/17)", "equivalent_wavevectors": 8, "frequency_cm-1": 14, "speed_km_per_s": 2.5, "lifetime_ps": 140, "percent_of_heat": 2.6}, {"branch": 3, "at": "q = (2/17, 0, 0)", "equivalent_wavevectors": 6, "frequency_cm-1": 31, "speed_km_per_s": 4.8, "lifetime_ps": 44, "percent_of_heat": 2.2}], "heat_capacity_weighted_anharmonic_linewidth_percent_of_frequency": 1.3, "cubic_forces_at_classical_thermal_displacements_percent_of_harmonic": 22, "four_phonon_percent_of_heat_carrying_phonons_scattering": 9, "tunnelling_percent_of_conductivity": 1}, "ground_state": {"method": "r²SCAN", "program": "dft", "energy_above_hull_meV_per_atom": 0, "magnetic_order": "none"}, "notes_on_the_results": {"notes": ["The conductivity would be 11% higher without four-phonon scattering, and 3% lower in the relaxation-time approximation.", "Our own correction for the longest sound waves, which phono3py's mesh samples poorly, gives 9% of the conductivity.", "By the fitted force constants, the lowest optical mode at Γ is 190 cm⁻¹, with 57% of its kinetic energy on Sn, 29% on Pd and 15% on Ti; and the lowest mode of the waves that double the cell, at L, is 85 cm⁻¹, moving the atoms mostly across the wavevector, with 48% of its kinetic energy on Pd and 47% on Sn. A mode can be low because its atoms are heavy, so these shares needn't show which atom is held most loosely.", "A separate calculation of its harmonic spectrum, by frozen waves, found no imaginary mode at its own wavevectors."]}, "run_times": {"this_property": ["Drawing of randomly displaced supercells: 1 s on 4 vCPUs (AMD EPYC).", "r²SCAN single point, 76 runs: from 16 s (18 atoms, 18 k-points) to 43 s (30 atoms, 16 k-points) on 4 vCPUs (AMD EPYC), summing to 34 min.", "r²SCAN single point, 6 runs (30 atoms): from 13 s (18 k-points) to 22 s (36 k-points) on 16 vCPUs (AMD EPYC), summing to 1.8 min.", "r²SCAN DFPT permittivity and Born charges with their ground state (3 atoms, 7×7×7 k-mesh, further k-points of its own for the field's response): 13 s on 4 vCPUs (AMD EPYC).", "phono3py and FourPhonon, phonon Boltzmann transport with three-phonon scattering and randomly sampled four-phonon processes, after a fit of force constants to given forces (3 atoms, 4,913 three-phonon q-points): 85 s on 16 vCPUs (Intel Xeon).", "Together these used 3.2 vCPU-hours."]}}